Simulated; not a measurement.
{"formula": "SmAlO3", "space_group": "Pnma", "property": "orbital make-up of the electronic states", "method": {"name": "r²SCAN, with Löwdin's projections of the states", "program": "our DFT code", "known_error": "In our tests on 61 crystals, our DFT code and VASP agreed within 0.05 eV on a centre and 1 point on a share nine times in ten, but another choice of orbitals often changes a share by 10 to 60% of itself, and typically moves a centre by 0.1 eV, or by 0.3 for an early metal's d and 0.7 for a metal's p."}, "notes": ["Our DFT code projects the states on free atoms' orbitals, made orthogonal by Löwdin's method, and our own script averages over energy, so counts and shares are approximate.", "A shell's centre is the mean energy of the middle 80% of its filled states, over all its element's atoms, and its marks are the means around their 10% and 90% points. Its count includes its share of the bonds, so a formally empty shell has one too.", "What a shell has below the lowest energy that is counted, as in the 2s bands of N, O and F, is left out, so its count can be short.", "Energies are from the valence-band top, and states are counted down to −12 eV. A shell may have gaps between its marks, so its centre is a mean and needn't be a level. Weight in a distant band can pull a mark far out, and the centre too.", "The shares of the highest filled and the lowest empty state are means over any states that are degenerate with them. Those within 0.3 eV can differ, since a flatter band nearby can outweigh that state.", "The rest of the states lies in shells that aren't named, such as most elements' outer s, or in no orbital, as between the atoms. Most metals' empty p shells aren't projected on, so their neighbours' counts and shares take in part of that weight.", "The d shell of Sm is wide enough to take in part of the neighbours' states, so its weight in the filled states can be too high.", "The remaining notes are on the crystal's structure and ground state.", "Sm is calculated as trivalent, with its 4f electrons held in the core, so their moment and levels are left out. Its PAW file is pslibrary's, regenerated with an added f projector that was set by agreement with VASP.", "Sm's empty 4f level may really lie below the conduction band, and narrow the gap.", "The gap in r²SCAN is usually too narrow, unless a real 4f level lies inside it."], "structure": {"cell": {"a": 5.291, "b": 7.47, "c": 5.283}, "sites": [["Sm", "4c", 0.0292, 0.25, 0.4927], ["Al", "4a", 0, 0, 0], ["O", "4c", 0.4896, 0.25, 0.568], ["O", "8d", 0.2229, 0.5364, 0.7237]], "relaxed_in": "r²SCAN", "starting_structure": "a measured one from the Crystallography Open Database"}, "values": {"filled_shells": {"Sm 5d": {"electrons_per_atom": 1.2, "centre_eV": -2.58, "lower_mark_eV": -4.7, "upper_mark_eV": -0.7}, "Al 3p": {"electrons_per_atom": 0.6, "centre_eV": -3.79, "lower_mark_eV": -5.3, "upper_mark_eV": -1.9}, "O 2p": {"electrons_per_atom": 5.0, "centre_eV": -2.11, "lower_mark_eV": -4.7, "upper_mark_eV": -0.4}}, "shares_within_0.3_eV_of_the_valence_band_top_percent": {"O 2p": 95, "Sm 5d": 3, "the rest": 2}, "shares_within_0.3_eV_of_the_conduction_band_bottom_percent": {"Sm 5d": 84, "O 2p": 9, "the rest": 7}, "shares_of_the_highest_filled_state_percent": {"O 2p": 93, "Sm 5d": 5, "the rest": 2}, "shares_of_the_lowest_empty_state_percent": {"Sm 5d": 84, "O 2p": 10, "the rest": 6}}, "ground_state": {"method": "r²SCAN", "program": "our DFT code", "energy_above_hull_meV_per_atom": 0, "magnetic_order_without_4f_moments": "none"}, "run_times": {"this_property": ["Our DFT code, r²SCAN single point with density of states (20 atoms, 100 k-points, 968-point k-mesh for the density of states): 26 s on 16 vCPUs (AMD EPYC)."]}}